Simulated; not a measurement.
{"formula": "Ir4InSb12", "space_group": "Im-3", "property": "relaxed structure and formation energy", "method": {"name": "r²SCAN", "program": "our DFT code", "known_error": "On compounds other than oxides and halides in our tests, it missed measured formation enthalpies by 0.06 eV per atom and volumes by 1.6% on average. Its competing phases and elements may have used any of our builds. Put on one zero, their energies agreed within 0.13 meV per atom in nine of ten, but about one magnetic run in fifty ended in another state."}, "notes": ["A learned potential took the relaxation's first steps, and DFT finished it. No distortion of lower symmetry was looked for, except any that an order of spins or orbitals brings, so the crystal may be unstable against one.", "The values with spin–orbit coupling rest on a further run, with no atom moved. All the others leave it out. In our tests on six compounds, our DFT code and VASP differed by 0.01 eV per atom on average in the coupling's effect on the formation energy.", "The hull is built from a list of measured and predicted phases of these elements, in the same method. Most of those were relaxed by a learned potential and then loosely by DFT, which in a few left the potential's cell as it was.", "In our tests the cohesive energies of 22 transition metals missed by 0.4 eV per atom on average, and a compound carries its elements' errors in proportion.", "The states at the Fermi level are averaged over about 0.1 eV.", "The formation energy is relative to fcc Ir, tetragonal In and rhombohedral Sb.", "Our list of phases has no other structure of this formula, so none was compared."], "structure": {"cell": {"a": 9.38}, "sites": [["Ir", "8c", 0.25, 0.25, 0.25], ["In", "2a", 0, 0, 0], ["Sb", "24g", 0, 0.1534, 0.3388]], "relaxed_in": "r²SCAN", "before_relaxation": {"source": "a calculated one from the Alexandria database", "space_group": "Im-3", "cell": {"a": 9.443}, "sites": [["Ir", "8c", 0.25, 0.25, 0.25], ["In", "2a", 0, 0, 0], ["Sb", "24g", 0, 0.1541, 0.3388]]}}, "values": {"formation_energy_eV_per_atom": -0.335, "energy_above_hull_meV_per_atom": 55, "cohesive_energy_eV_per_atom": 3.95, "band_gap_eV": 0.0, "states_at_fermi_level_per_eV_per_atom": 0.35, "unenhanced_sommerfeld_coefficient_mJ_per_K2_per_mol_of_atoms": 0.82, "density_g_per_cm3": 9.44, "volume_Å3_per_atom": 24.27, "magnetic_order": "none", "formation_energy_with_spin_orbit_eV_per_atom": -0.325, "band_gap_with_spin_orbit_eV": 0.0, "states_at_fermi_level_with_spin_orbit_per_eV_per_atom": 0.34, "dimensions_of_bonding": 3, "is_polar": false, "nearest_neighbours_Å": {"Ir–Sb": 2.65, "In–Sb": 3.49}, "neighbours": {"Ir": "6 Sb at 2.65 Å [octahedron, angles 85 to 95°]", "In": "12 Sb at 3.49 Å [distorted icosahedron]", "Sb": "2 Ir at 2.65 Å, 2 Sb at 2.88 and 3.02 Å and 1 In at 3.49 Å"}, "lowest_mixture_of_other_formulas": [{"formula": "IrSb3", "space_group": "Im-3", "share_of_atoms": 0.706, "formation_energy_eV_per_atom": -0.403, "structure_is_from": "the Materials Project"}, {"formula": "IrSb2", "space_group": "P2_1/c", "share_of_atoms": 0.176, "formation_energy_eV_per_atom": -0.434, "structure_is_from": "the Materials Project"}, {"formula": "InSb", "space_group": "F-43m", "share_of_atoms": 0.118, "formation_energy_eV_per_atom": -0.249, "structure_is_from": "the Materials Project"}], "energy_above_that_mixture_meV_per_atom": 55}, "notes_on_the_results": {"notes": ["No moments survive from a start with parallel spins."]}, "run_times": {"relaxation_and_ground_state": ["The learned potential PET-MAD, first guess at the structure, which DFT may not use (17 atoms): 9 s on 4 vCPUs (AMD EPYC).", "Our DFT code, r²SCAN single point, 2 runs (17 atoms): 16 s (5×5×5 k-mesh, light settings) and 17 s (3×3×3 k-mesh, spin-polarised) on 4 vCPUs (Intel Xeon).", "Our DFT code, r²SCAN single point (17 atoms, 5×5×5 k-mesh, spin-polarised, light settings): 12 s on 16 vCPUs (Intel Xeon).", "Our DFT code, r²SCAN relaxation, 2 runs (17 atoms): 10 s (6×6×6 k-mesh, 2 steps) and 14 s (5×5×5 k-mesh, 5 steps) on 16 vCPUs (Intel Xeon).", "Our DFT code, r²SCAN single point with band energies (17 atoms, 5×5×5 k-mesh, bands at 35 k-points): 18 s on 16 vCPUs (Intel Xeon).", "Our DFT code, r²SCAN single point with density of states (17 atoms, 4×4×4 k-mesh, 8×8×8 k-mesh for the density of states): 8 s on 16 vCPUs (Intel Xeon).", "Our DFT code, r²SCAN+SOC single point with density of states (17 atoms, 4×4×4 k-mesh, 8×8×8 k-mesh for the density of states): 44 s on 16 vCPUs (Intel Xeon).", "Together these used 31 vCPU-minutes."]}}